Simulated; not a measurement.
{"formula": "CaGeO3", "space_group": "P-1", "property": "Seebeck coefficient against doping and temperature", "of": {"carriers": "holes"}, "method": {"name": "Boltzmann equation at a constant relaxation time, on HSE06's bands with spin–orbit coupling, as our own script fitted them to its levels and r²SCAN's", "program": "The DFT code and BoltzTraP2 26.3.1"}, "notes": ["BoltzTraP2 interpolated the bands from 183 k-points that symmetry leaves distinct, and misses further points near the edges by about 2 meV.", "Each mass is that of one parabolic band with as many holes and the same conductivity or Seebeck coefficient.", "The values without an axis are for grains of all orientations side by side. In so low a symmetry the axes are the conductivity's principal ones, which are found anew at each doping and temperature.", "While one sign of carrier conducts, the coefficient depends on how the relaxation time changes with energy, and not on its length. The second set of values has scattering in proportion to the density of states, which in doped crystals missed measurements by more, nearly always falling short, and sometimes had the wrong sign.", "Doping only moves the Fermi level in the static crystal's bands, which is crude at 10²¹ per cm³. Phonon drag and polarons are left out, and whether the crystal can be so doped or so heated isn't calculated.", "The remaining notes are on the crystal's structure and ground state.", "A real form can lie above another if it is made at high pressure or temperature. DFT can also misrank two forms, as r²SCAN puts rutile above anatase, and hcp Co above bcc.", "The gap in r²SCAN is typically 20 to 30% too narrow, by our tests."], "caution": "Some of these results are doubtful; see the notes after them.", "values": {"net_doping_per_cm3": [1e+18, 1e+19, 1e+20, 1e+21], "seebeck_coefficient_microvolt_per_K": {"300 K": [729, 531, 332, 132], "600 K": [787, 588, 390, 193], "900 K": [827, 629, 431, 234]}, "seebeck_coefficient_with_scattering_by_density_of_states_microvolt_per_K": {"300 K": [699, 501, 305, 126], "600 K": [769, 571, 373, 176], "900 K": [806, 607, 409, 211]}, "seebeck_coefficient_by_axis_microvolt_per_K": {"best conducting": {"300 K": [728, 529, 331, 127], "600 K": [775, 576, 378, 179], "900 K": [812, 613, 415, 218]}, "second": {"300 K": [733, 534, 337, 144], "600 K": [808, 610, 412, 217], "900 K": [852, 653, 455, 258]}, "third": {"300 K": [733, 535, 338, 157], "600 K": [826, 628, 430, 238], "900 K": [866, 668, 470, 273]}}, "conductivity_over_relaxation_time_1e18_per_ohm_m_s": {"300 K": [0.0022, 0.022, 0.21, 1.8], "600 K": [0.0014, 0.014, 0.14, 1.2], "900 K": [0.001, 0.01, 0.1, 0.93]}, "conductivity_over_relaxation_time_by_axis_1e18_per_ohm_m_s": {"best conducting": {"300 K": [0.0047, 0.047, 0.46, 3.9], "600 K": [0.0028, 0.028, 0.28, 2.4], "900 K": [0.0019, 0.019, 0.19, 1.7]}, "second": {"300 K": [0.0014, 0.014, 0.14, 1.2], "600 K": [0.001, 0.01, 0.1, 0.92], "900 K": [0.00083, 0.0083, 0.082, 0.78]}, "third": {"300 K": [0.0004, 0.0039, 0.038, 0.31], "600 K": [0.00031, 0.0031, 0.03, 0.29], "900 K": [0.00027, 0.0027, 0.027, 0.26]}}, "fermi_level_below_the_valence_band_top_eV": {"300 K": [-0.17, -0.11, -0.05, 0.02], "600 K": [-0.39, -0.27, -0.15, -0.02], "900 K": [-0.63, -0.45, -0.27, -0.08]}, "conductivity_mass_in_electron_masses": {"300 K": [13, 13, 13, 16], "600 K": [20, 21, 21, 23], "900 K": [28, 28, 28, 30]}, "seebeck_mass_in_electron_masses": {"300 K": [6.2, 6.2, 6.1, 5.1], "600 K": [4.8, 4.8, 4.8, 4.5], "900 K": [4.4, 4.4, 4.4, 4.3]}, "highest_power_factor_over_relaxation_time_1e10_W_per_m_K2_s": {"300 K": 3.7, "600 K": 4.5, "900 K": 5.1}, "doping_at_that_power_factor_per_cm3": {"300 K": 5e+20, "600 K": 1e+21, "900 K": 1e+21}, "seebeck_coefficient_at_that_power_factor_microvolt_per_K": {"300 K": 193, "600 K": 193, "900 K": 234}, "gap_of_these_bands_eV": 5.42}, "structure": {"cell": {"a": 7.301, "b": 7.543, "c": 8.135, "alpha": 103.48, "beta": 94.69, "gamma": 90.11}, "sites": [["Ca", "2i", 0.0305, 0.2536, 0.0124], ["Ca", "2i", 0.2586, 0.9268, 0.7078], ["Ca", "2i", 0.2613, 0.426, 0.7084], ["Ge", "2i", 0.2221, 0.5558, 0.3223], ["Ge", "2i", 0.2251, 0.1063, 0.3184], ["Ge", "2i", 0.4466, 0.7738, 0.0945], ["O", "2i", 0.026, 0.5735, 0.192], ["O", "2i", 0.0278, 0.0239, 0.1883], ["O", "2i", 0.2252, 0.6373, 0.538], ["O", "2i", 0.2304, 0.1267, 0.5321], ["O", "2i", 0.2594, 0.3197, 0.2707], ["O", "2i", 0.2892, 0.7257, 0.9194], ["O", "2i", 0.3165, 0.2292, 0.904], ["O", "2i", 0.4186, 0.6296, 0.2387], ["O", "2i", 0.421, 0.9969, 0.2261]], "relaxed_in": "r²SCAN", "starting_structure": "a measured one from the Crystallography Open Database"}, "ground_state": {"method": "r²SCAN", "program": "dft", "energy_above_hull_meV_per_atom": 12, "magnetic_order": "none"}, "notes_on_the_results": {"notes": ["The holes are so heavy that they may hop rather than move in bands, which the calculation assumes.", "The bands are r²SCAN's, corrected by a fit to HSE06's own levels at 37 k-points. Near the edges the fit misses a point that is left out of it by about 3 meV, on average.", "The bands have a gap of 5.42 eV, against a gap of 4.28 eV in r²SCAN with spin–orbit coupling.", "Within 0.3 eV of their top, the valence bands have maxima at the zone-boundary point k = (0.5, 0.5, −0.5) (one valley), at the zone-boundary point k = (0.5, 0.5, −0.5) (one valley, 0.10 eV lower), at the zone-boundary point k = (0, 0.5, −0.5) (one valley, 0.22 eV lower) and at the zone-boundary point k = (0, 0.5, 0) (one valley, 0.30 eV lower). Here k is in the reciprocal axes of the conventional cell. Valleys with a barrier of under 15 meV between them count as one.", "The highest power factor is sought among the dopings of 10¹⁷ to 10²¹ per cm³ that give the coefficient the carriers' own sign, and leave the Fermi level within 0.5 eV of the gap. At 600 and 900 K it is still rising at one of those limits.", "The remaining notes are on the crystal's structure and ground state.", "The crystal lies 12 meV per atom above another structure of this formula, one from the Materials Project in space group I4_1/a."], "on_the_method": {"known_error": "In our only tests with gaps over 1 eV in r²SCAN, on three oxides and TiCoSb, whose gaps reach 2.2 eV, it fell short of all 14 measured coefficients, typically by a third."}}, "run_times": {"this_property": ["r²SCAN+SOC single point with band energies, 5 runs (30 atoms, 24 k-points): from 27 s (bands at 7 k-points) to 93 s (bands at 62 k-points) on 16 vCPUs (AMD EPYC), summing to 6.3 min.", "Gaussian-process model of a hybrid's correction to the bands, 3 runs: 1 to 2 s each on 4 vCPUs (Intel Xeon), summing to 5 s.", "HSE06+SOC single point with band energies, 5 runs (30 atoms, 12 k-points, bands at 6 k-points, light settings): 2.4 to 3.0 min each on 32 vCPUs, summing to 13 min.", "BoltzTraP2, band interpolation and Boltzmann transport (30 atoms, 27 bands, 183 irreducible k-points): 7 s on 4 vCPUs (Intel Xeon).", "BoltzTraP2, band interpolation and search for valleys (30 atoms, 27 bands, 183 irreducible k-points): 3 s on 4 vCPUs (Intel Xeon).", "Together these used 8.8 vCPU-hours."]}}